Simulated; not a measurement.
{"fragment": "SiH2CH3", "formula": "SiCH5", "covered_by": "tmm*, 2 in the cell, or 2.1 a nm²", "abbreviations": {"tmm": "trimethylenemethane, C4H6"}, "face": "CsCl-type RuSi(110)", "about": "Part of a network of reactions for the thermal atomic layer deposition of RuSi on itself. The slab was cut from the crystal at rev-vdW-DF2's lattice (a = 2.931 Å), and is 6.3 Å thick, with its lowest 50% of atoms held and Ru and Si outermost. In rev-vdW-DF2 it had the lowest surface energy of 8 endings of 5 low-index faces that aren't polar, each in its smallest cell, at chemical potentials midway between those of the film's equilibria with its two neighbouring solids. In rev-vdW-DF2's tests of this slab with Cl, CO and an adatom, a finer k-mesh than the energies' moved an energy of adsorption by up to 0.03 eV (1.5%), a wider cell (where the site was the same) by 0.02 eV (1.1%), and more held layers by 0.04 eV (2.2%), where the percentages are of those energies' mean size. The film is taken to be this form of the crystal, though it may grow in another, or be amorphous.", "method": "Plane-wave PAW DFT in our DFT code. rev-vdW-DF2 made the structures and vibrations, from starts that learned potentials proposed, and r²SCAN+rVV10, optB88-vdW and RPBE are single points on those structures. optB88-vdW is close kin to rev-vdW-DF2, so their agreement shows little. RPBE has no dispersion, so it binds large fragments too weakly, to the slab and to each other. A star marks what is adsorbed. Energies are electronic, with no zero-point energy unless they say so. PET-MAD ran with D3 dispersion. The slab is Ru32Si32, with its lowest 32 atoms held, in a cell of 0.97 nm² by 22.5 Å, with a dipole correction. Its k-mesh is 2×2 shifted for structures and 3×3 for energies, which are extrapolated from a Gaussian smearing of 0.2 eV. Each energy had a search for lower electronic states. rev-vdW-DF2's also tested for a magnet, and the other methods have spin only where it found one. In a bond or a structure the slab's atoms are marked (s) and the layer's (l), and z is from the slab's highest atom under the layer alone. Atoms count as bonded within 1.22 times the sum of their covalent radii plus 0.1 Å, and hollows of different stacking aren't told apart. Wavenumbers are with the slab held still, so by the reduced mass the stretch of a bond to one of its atoms is too low, by up to about half where that atom is much the lighter. The layer is held still too, so the stretch of a heavy atom's bond to one of its light atoms can be several times too low. The layer's copies are spectators, and whatever the equation names is added to them. Every structure has that same count, which stay whole on the slab but are arranged anew, and its energy is taken against the layer alone, as its own search arranged it, which needn't be the lowest way. What is added can squeeze the spectators into the rest of a small cell, which can cost more than on a wide face at this coverage. Only a metal atom that is added, bare or in a complex, may bond to spectators, and not if one of its ligands is their like. Any other bond to one counts as another species, and so as another step. Whether such a layer would form, or last at a process's temperature, isn't tested here.", "the_layer_alone_in_rev-vdW-DF2": {"copies_by_their_bonds": {"C to 1 Ru (×2); C to 1 Si": 2}}, "known_errors": ["Against 9 binding energies of H, O and small molecules on Ru, Rh and Ir, derived from measurements, the mean absolute error was 0.33 eV (29% of the mean size) in rev-vdW-DF2, 0.49 (43%) in r²SCAN+rVV10, 0.33 (29%) in optB88-vdW and 0.29 (25%) in RPBE. In rev-vdW-DF2, all of them were too strong. RPBE's error is mostly that of NH₃ and two alkanes, which it binds too weakly or not at all. In rev-vdW-DF2, 7 differences between them of over 0.2 eV (0.61 on average) were 25% off, and 100% had the right sign. So rev-vdW-DF2 missed our pass mark (0.2 eV and 25%, with differences under 50% off and 85% right in sign). Trends between faces are barely tested. No measured case had a halogen, a precursor or a large ligand, or was on Mo or a compound.", "That check is of clean faces. Among spectators only two values were checked, water's binding among O on Ru and CO's barrier to burning among O on Rh (with 0.44 of a layer, against the measured 0.5), and the mean absolute error was 0.18 eV (20% of the mean size) in rev-vdW-DF2, 0.33 (37%) in r²SCAN+rVV10, 0.18 (21%) in optB88-vdW and 0.27 (30%) in RPBE. These are too few for a pass.", "A lower arrangement may exist. A fragment that is no step's reactant has seldom had such a start.", "Of 161 random states and tops on covered faces, a search twice as long from another seed found one lower by over 0.1 eV for 29 (18%), by 1.12 eV at most, and only a higher one for 25. It found one for 1 of the 2 that had none.", "In 14 random cases with no spin in the narrower cells, VASP's r²SCAN+rVV10 gave the saddles' heights over their two ends within 0.008 eV of this program's on average (1.0% of their mean size), and 0.04 eV at worst."], "search": "The learned potential PET-MAD relaxed 72 starts, and then 32 changes to the lowest. Some were set aside, as it broke up (8 starts); it bonded to a spectator (8 starts). Another learned potential relaxed the lowest again. DFT relaxed 5 of the proposed structures.", "reaction": "CH4(g) + SiH4(g) → SiH2CH3* + 1.5 H2(g)", "its_energy_eV": {"covered": {"rev-vdW-DF2": -1.14, "r²SCAN+rVV10": -1.27, "optB88-vdW": -1.01, "RPBE": -0.25, "range": "1.02 eV, 111% of their mean size (0.26 eV without RPBE)", "signs": "agree"}, "clean": {"rev-vdW-DF2": -1.16, "r²SCAN+rVV10": -1.26, "optB88-vdW": -1.04, "RPBE": -0.43}}, "rise_from_the_clean_face_eV": {"rev-vdW-DF2": 0.03, "r²SCAN+rVV10": -0.01, "optB88-vdW": 0.03, "RPBE": 0.18, "range": "0.19 eV, of values near zero (0.04 eV without RPBE)", "signs": "too near zero to tell"}, "in_rev-vdW-DF2": {"bonded": "Si to 2 Ru and 1 Si; H to 1 Ru", "bonded_on_the_clean_face": "Si to 2 Ru; H to 1 Ru", "bonds_to_the_slab_Å": {"Si5–Ru(s)": [2.4, 2.56], "Si5–Si(s)": [2.85], "H7–Ru(s)": [1.72]}, "own_bonds_Å": {"C1–H2": 1.1, "C1–H3": 1.09, "C1–H4": 1.1, "C1–Si5": 1.89, "Si5–H6": 1.51, "Si5–H7": 1.76}, "bader_charge_e": 0.09, "bader_charges_e": {"C1": -0.68, "H2": 0.01, "H3": 0.01, "H4": 0.01, "Si5": 1.84, "H6": -0.67, "H7": -0.43}, "work_function_eV": {"the_layer_alone": 4.26, "with_it": 4.09}, "wavenumbers_cm-1": "104 124 167 190 205 285 393 653 668 678 738 907 978 1217 1400 1405 1621 2077 2939 3004 3063", "to_the_nearest_spectators_Å": ["H3–H(l) 1.95", "H6–H(l) 2.04"], "structure_Å": "C1 0.00 0.00 3.25; H2 0.49 0.88 3.69; H3 0.77 -0.75 3.04; H4 -0.70 -0.41 3.99; Si5 -0.96 0.56 1.71; H6 -2.11 1.27 2.38; H7 -1.83 -0.95 1.48; Si(s) -2.58 1.52 -0.42; Ru(s) -1.71 -0.92 -0.23; Ru(s) -0.06 1.45 -0.32; H(l) 2.54 -0.50 2.26; H(l) -2.76 3.20 2.27"}, "run_times": ["a search for a fragment's layers with the learned potential PET-MAD (124 atoms): 1,858 s on 16 vCPUs (AMD EPYC).", "anneals by molecular dynamics, and relaxations with a learned potential, and not DFT (84 atoms): 142 s on one shared H100.", "relaxations with a learned potential, and not DFT, 2 runs (84 to 91 atoms): 1 to 2 s each on one shared H100.", "rev-vdW-DF2 relaxation of a slab in our DFT code, 9 runs (84 to 91 atoms): 51 to 150 s each on 16 vCPUs (AMD EPYC, Intel Xeon).", "rev-vdW-DF2 single point on a slab in our DFT code, with a search for lower electronic states, 4 runs (84 to 91 atoms): 29 to 449 s each on 16 vCPUs (AMD EPYC, Intel Xeon).", "a search for a fragment's poses with the learned potential PET-MAD (71 atoms): 191 s on 16 vCPUs (AMD EPYC).", "a search for a fragment's poses among spectators with the learned potential PET-MAD (91 atoms): 318 s on 16 vCPUs (AMD EPYC).", "r²SCAN+rVV10 single point on a slab in our DFT code, with a search for lower electronic states, 2 runs (84 to 91 atoms): 74 to 158 s each on 16 vCPUs (AMD EPYC, Intel Xeon).", "optB88-vdW single point on a slab in our DFT code, with a search for lower electronic states, 2 runs (84 to 91 atoms): 29 to 31 s each on 16 vCPUs (AMD EPYC).", "RPBE single point on a slab in our DFT code, with a search for lower electronic states, 2 runs (84 to 91 atoms): 23 to 29 s each on 16 vCPUs (AMD EPYC).", "rev-vdW-DF2 force constants of an adsorbate by finite differences in our DFT code, 2 runs (91 atoms): 206 to 228 s each on 16 vCPUs (AMD EPYC, Intel Xeon)."]}